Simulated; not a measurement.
{"formula": "RbLiTlCl3", "space_group": "P2_1/m", "property": "effective masses", "method": {"name": "r²SCAN+rVV10 without spin–orbit coupling or phonons, as the bare bands' conductivity masses, averaged over each edge's carriers at 300 K", "program": "The DFT code and BoltzTraP2 26.3.1"}, "notes": ["A carrier's mass is the harmonic mean over directions.", "The distance to the next band is the least at one k-point, among the states within 0.1 eV of the edge.", "Spin–orbit coupling on its heavy atoms can change the masses markedly.", "Values are capped at 50 mₑ. A heavier mass is only rough, and the interpolation's noise can make it far too light.", "Coordinates of k are in the reciprocal axes of the conventional cell.", "The remaining notes are on the crystal's structure and ground state.", "Without spin–orbit coupling, the gap in r²SCAN+rVV10 of a halide of Tl or Pb is typically about 10% too narrow.", "With spin–orbit coupling a gap in r²SCAN+rVV10 is usually too narrow, so it needn't be nearer the real one than the gap without."], "caution": "Some of these results are doubtful; see the notes after them.", "structure": {"cell": {"a": 9.321, "b": 4.16, "c": 9.667, "beta": 94.65}, "sites": [["Rb", "2e", 0.1877, 0.25, 0.147], ["Li", "2e", 0.591, 0.25, 0.0933], ["Tl", "2e", 0.1891, 0.25, 0.6226], ["Cl", "2e", 0.519, 0.25, 0.8496], ["Cl", "2e", 0.8377, 0.25, 0.1205], ["Cl", "2e", 0.8744, 0.25, 0.6127]], "relaxed_in": "r²SCAN+rVV10", "starting_structure": "a calculated one from the Alexandria database"}, "values": {"electron_mass_mₑ": 1.0, "electron_masses_by_direction_mₑ": {"at 2° from the normal to the bc plane": 0.55, "along b": 1.1, "at 2° from c": 6.3}, "electron_density_of_states_mass_mₑ": 1.4, "effective_density_of_conduction_states_at_300_K_per_cm3": 4e+19, "conduction_bottom_at": "zone-boundary point k = (0.5, 0, −0.5)", "distance_to_the_next_conduction_band_eV": 0.78, "hole_mass_mₑ": 8.9, "hole_masses_by_direction_mₑ": {"along b": 5.7, "at 2° from [101]": 6.7, "at 4° from [10−1]": "over 50"}, "hole_density_of_states_mass_mₑ": 10, "effective_density_of_valence_states_at_300_K_per_cm3": 8.5e+20, "valence_top_at": "near k = (0, 0.17, 0)", "distance_to_the_next_valence_band_eV": 0.22}, "ground_state": {"method": "r²SCAN+rVV10", "program": "dft", "energy_above_hull_meV_per_atom": 46, "magnetic_order": "none"}, "notes_on_the_results": {"notes": ["Holes, whose edge lies at a point near k = (0, 0.17, 0): 5.67 mₑ along b, 6.65 at 2° from [101] and 85 at 4° from [10−1], with a harmonic mean of 8.86. Their density-of-states mass, with all bands and valleys, is 10.5 mₑ. At the edge's own wavevector, the next band lies 0.40 eV lower. Among the states within 0.1 eV of the edge, that vertical distance falls to about 0.22 eV."], "on_the_method": {"known_error": "We have no test on bands as narrow as its holes', whose masses depend strongly on the functional, and whose real carriers often hop as small polarons."}}, "run_times": {"this_property": ["r²SCAN+rVV10 single point with band energies, 5 runs (12 atoms, 24 k-points): from 7 s (bands at 48 k-points) to 22 s (bands at 320 k-points) on 16 vCPUs, summing to 52 s.", "r²SCAN+rVV10 single point with band energies (12 atoms, 24 k-points, bands at 1 k-point): 9 s on 4 vCPUs (Intel Xeon).", "BoltzTraP2, band interpolation and Boltzmann transport (12 atoms, 4 bands, 543 irreducible k-points): 4 s on 4 vCPUs (AMD EPYC).", "Together these used 15 vCPU-minutes."]}}